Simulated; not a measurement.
{"formula": "MgInVO4", "space_group": "P4_1", "property": "band gap and magnetic moments under pressure", "method": {"name": "r²SCAN+U (U = 1 eV on V), from cells of slightly less and more volume with the shape and atoms relaxed, at 0 K", "program": "dft", "known_error": "In our tests of r²SCAN on nine mostly stiff crystals without moments, the gap's dE/d ln V was on average 1.0 eV from the measured one and its dE/dP 7 meV per GPa, though a soft crystal's error per GPa can be many times that, and those tests say nothing of a magnet's slopes."}, "notes": ["The remaining notes are on the crystal's structure and ground state.", "In our tests on oxides, the gap in r²SCAN with a U missed measured ones by 0.5 eV on average, and was about as often too wide as too narrow.", "r²SCAN+U can choose the wrong magnetic order, or give one to a crystal that really has none.", "With a U, an order of the d orbitals can distort a crystal far more than it really does."], "caution": "The crystal's structure or ground state is in some doubt; see the notes after the results.", "structure": {"cell": {"a": 6.179, "c": 8.61}, "sites": [["Mg", "4a", 0.2487, 0.2499, 0], ["In", "4a", 0.0009, 0.7399, 0.1243], ["V", "4a", 0.2633, 0.5005, 0.376], ["O", "4a", 0.0239, 0.2597, 0.3744], ["O", "4a", 0.0282, 0.7338, 0.3764], ["O", "4a", 0.2571, 0.495, 0.609], ["O", "4a", 0.269, 0.5091, 0.1405]], "relaxed_in": "r²SCAN+U (U = 1 eV on V)", "starting_structure": "a calculated one from the Open Quantum Materials Database"}, "values": {"gap_slope_with_pressure_meV_per_GPa": -7.4, "gap_slope_with_log_volume_eV": 1.18, "least_direct_gap_slope_with_log_volume_eV": 1.02, "log_moment_slope_with_log_volume": 0.1, "hydrostatic_bulk_modulus_GPa": 160}, "ground_state": {"method": "r²SCAN+U", "program": "dft", "energy_above_hull_meV_per_atom": 47, "band_gap_eV": 1.57, "magnetic_order": "ferromagnetic", "kind_of_order_is_decided_in_this_method": false}, "notes_on_the_results": {"notes": ["With 2% less and more volume (steps of 0.02 in ln V), and the shape and atoms relaxed, in the same magnetic order, the pressure changes by +3.34 and −3.07 GPa, which is a bulk modulus of 160 GPa. Each 1% of volume changes a by 0.33% and c by 0.34%.", "The r²SCAN+U gap changes by −24 meV when squeezed and by +23 meV when stretched, so dE/d ln V is 1.18 eV and dE/dP is −7.4 meV per GPa.", "The least direct gap changes by −21 meV when squeezed and by +20 meV when stretched, so its dE/d ln V is 1.02 eV and its dE/dP is −6.4 meV per GPa.", "The integral of the spin density's size, which is 0.30 μB per atom, changes by −0.20% when squeezed and by +0.21% when stretched, so d ln m/d ln V is 0.10. The net moment doesn't change.", "The remaining notes are on the crystal's structure and ground state.", "The crystal's structure is within 0.1 Å of space group P4_122.", "The crystal's relaxation began in space group P4_122 with 28 atoms in the primitive cell, and didn't keep that symmetry.", "The magnetic order is undecided, since the lowest states are too close to rank with confidence.", "The gap depends on the order: in r²SCAN+U and on the same k-points, another state, with opposed spins and no net moment, has a gap that is 0.11 eV wider."]}, "run_times": {"this_property": ["r²SCAN+U relaxation in a fixed cell, 5 runs (28 atoms, 108 k-points, spin-polarised): from 28 s (1 step) to 84 s (5 steps) on 16 vCPUs, summing to 5.2 min.", "r²SCAN+U single point with band energies, 3 runs (28 atoms, 108 k-points, bands at 20 k-points, spin-polarised): 23 to 45 s each on 16 vCPUs, summing to 1.9 min.", "Together these used 1.9 vCPU-hours."]}}